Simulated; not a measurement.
{"formula": "Zn2SnO4", "space_group": "P4_122", "property": "a dopant's or impurity's charge states, levels and formation energy", "of": {"defect": "Ca on Sn's site"}, "series": ["Guests on Sn's site in Zn2SnO4 (P4_122)", "Ca on Sn's site in different crystals"], "results": {"r²SCAN": {"method": {"name": "r²SCAN supercell at one k-point, searched from several starting structures in PBEsol, corrected for its size, and set against HSE06's band edges, with the energies of the states that are stable or nearly so from a larger supercell of 280 atoms", "program": "VASP 6.6.1 for the supercells and the alignment of the band edges, and our DFT code for the host's permittivities, gap in HSE06 and competing phases, with our own scripts for the search, the relaxations and the size correction", "known_error": "As it's run here, against 16 measured levels of s and p elements on a site (12 in Si or Ge), this method was 0.09 eV off on average, or 7% of the gap (34% at worst), where guessing mid-gap is 31% off. That passed our mark. It gave no value for 2 more. The tests of the method as it's run here weren't blind: the calculation, and our rules for which values count, were refined after results on those cases had been seen, though nothing was fitted to them. Formation energies were checked only for 8 interstitial 3d metals in Si, and were 0.43 eV (16%) from measured ones on average, and mostly too low.", "formation_energies": "They are VASP's, all raised by 0.03 eV, which is our DFT code's difference from it on single points at a charge of −1, each with its own elements. That is because VASP's PAW files here are lighter. At a charge of +1 the shifted energy still lies about 0.12 eV above our DFT code's."}, "values": {"host_band_gap_in_HSE06_eV": 3.27, "stable_charges": [-1, -2], "further_charges_may_be_stable": true, "transition_levels": [{"charges": "-1/-2", "above_valence_band_eV": 1.67, "below_conduction_band_eV": 1.6}], "formation_energy_with_fermi_level_at_valence_band_top_eV": {"-1": 5.19, "-2": 6.86}, "formation_energy_with_fermi_level_in_mid_gap_eV": 3.55, "growth_for_these_energies": {"favours_the_defect": "most", "chemical_potentials_from_elements_at_0_K_eV": {"Ca": -5.77, "Sn": -3.41}, "in_equilibrium_with": ["the phases into which the crystal would decompose, in its place", "O₂ gas at 1000 K and 1 bar", "solid SnO₂ from the Materials Project", "solid CaSnO₃ from the Materials Project"]}, "unpaired_electrons": {"-1": 1, "-2": 0}, "capture_of_a_carrier": {"charge_before": -2, "captures": "hole", "zero_phonon_line_eV": 1.67, "relaxation_energy_eV": null, "mean_phonon_energy_meV": null, "huang_rhys_factor": null, "classical_barrier_to_nonradiative_capture_eV": null, "emission_peak_if_radiative_eV": null, "emission_width_at_300_K_eV": null}}, "bader_charges": {"method": "Bader's partition of r²SCAN's density in our DFT code, on VASP's structures and spins, in units of e. They are usually much smaller than formal charges.", "by_the_cell's_charge": {"+1": {"guest": 1.54, "atom_that_it_replaces": 2.53, "nearest_neighbours": [{"element": "O", "count": 6, "mean_charge": -1.07, "in_the_perfect_crystal": -1.31}]}, "−1": {"guest": 1.55, "atom_that_it_replaces": 2.53, "nearest_neighbours": [{"element": "O", "count": 6, "mean_charge": -1.29, "in_the_perfect_crystal": -1.31}]}, "−2": {"guest": 1.54, "atom_that_it_replaces": 2.53, "nearest_neighbours": [{"element": "O", "count": 6, "mean_charge": -1.34, "in_the_perfect_crystal": -1.31}]}}}, "second_code": {"method": "Our DFT code repeated the stable states in r²SCAN as single points on VASP's structures and spins, with its own PAW files and its own energies of the elements. It then searched each for a lower electronic state, with the spin free and the atoms held. The structures, the band edges, any change in a larger supercell and any hydrogen-like estimate are taken from the first calculation, so those aren't checked.", "levels_above_valence_band": {"(−1/−2)": {"VASP_eV": 1.67, "dft_eV": 1.66, "difference_as_percent_of_the_gap": -0.3}}, "formation_energy_from_the_elements_in_mid_gap": {"VASP_eV": 1.17, "dft_eV": 1.2, "difference_as_percent": 2.7}, "search_by_charge": {"+1": "It found no state more than 0.05 eV lower.", "−1": "It found no state more than 0.05 eV lower.", "−2": "It found no state more than 0.05 eV lower."}}}, "HSE06": {"method": {"name": "HSE06 supercell at one k-point, with the atoms relaxed from where r²SCAN left them after a search in PBEsol, and corrected for its size, with r²SCAN's changes of energy in a larger supercell of 280 atoms", "program": "Our DFT code, after the semilocal runs in VASP 6.6.1, with our own scripts for the search, the relaxations and the size correction", "known_error": "As it's run here, against 18 measured levels of s and p elements on a site (13 in Si or Ge), this method was 0.08 eV off on average, or 9% of the gap (36% at worst), and mostly too high, where guessing mid-gap is 32% off. That passed our mark. The tests of the method as it's run here weren't blind: the calculation, and our rules for which values count, were refined after results on those cases had been seen, though nothing was fitted to them."}, "values": {"host_band_gap_eV": 3.31, "stable_charges": [2, 1, 0, -2], "transition_levels": [{"charges": "+2/+1", "above_valence_band_eV": 0.14, "below_conduction_band_eV": 3.17}, {"charges": "+1/0", "above_valence_band_eV": 1.23, "below_conduction_band_eV": 2.08}, {"charges": "0/-2", "above_valence_band_eV": 1.44, "below_conduction_band_eV": 1.87}], "further_charges_may_be_stable": true}}, "DD-RSH-CAM": {"method": {"name": "DD-RSH-CAM supercell at one k-point, with the atoms relaxed from where r²SCAN left them after a search in PBEsol, and corrected for its size, with r²SCAN's changes of energy in a larger supercell of 280 atoms", "program": "Our DFT code, after the semilocal runs in VASP 6.6.1, with our own scripts for the search, the relaxations and the size correction", "known_error": "As it's run here, against 16 measured levels of s and p elements on a site (13 in Si or Ge), this method was 0.10 eV off on average, or 10% of the gap (42% at worst), and mostly too high, where guessing mid-gap is 31% off. That passed our mark. It gave no value for 2 more. The tests of the method as it's run here weren't blind: the calculation, and our rules for which values count, were refined after results on those cases had been seen, though nothing was fitted to them."}, "values": {"host_band_gap_eV": 4.78, "stable_charges": [2, 1, 0, -1, -2], "transition_levels": [{"charges": "+2/+1", "above_valence_band_eV": 1.28, "below_conduction_band_eV": 3.5}, {"charges": "+1/0", "above_valence_band_eV": 2.41, "below_conduction_band_eV": 2.37}, {"charges": "0/-1", "above_valence_band_eV": 2.53, "below_conduction_band_eV": 2.25}, {"charges": "-1/-2", "above_valence_band_eV": 2.59, "below_conduction_band_eV": 2.19}], "capture_of_a_carrier": {"charge_before": 0, "captures": "hole", "zero_phonon_line_eV": 2.41, "relaxation_energy_eV": 1.76, "mean_phonon_energy_meV": 71, "huang_rhys_factor": 24.8, "classical_barrier_to_nonradiative_capture_eV": 0.06, "emission_peak_if_radiative_eV": null, "emission_width_at_300_K_eV": null}, "further_charges_may_be_stable": true}}}, "agreement": "The functionals r²SCAN, HSE06 and DD-RSH-CAM agree that this defect can turn negative (an acceptor level), but not on whether it can also turn positive (a donor level): in r²SCAN it is stable at a charge of −1 and −2; in HSE06 at +2, +1, 0 and −2; in DD-RSH-CAM at +2, +1, 0, −1 and −2. A level counts here however deep it is, and needn't dope the crystal. In r²SCAN a state at a disputed charge isn't counted, so that difference may not be real. Further charges may be stable in each. Of the levels that can be compared, (+2/+1) differs most: HSE06 and DD-RSH-CAM put it 4% and 27% of the way up their gaps, and differ by 23% of the gap. These results aren't independent: the hybrids start from r²SCAN's structures and spins, or from each other's, and try no other charge, and r²SCAN takes HSE06's band edges. At a charge of +2 their spins differ, with a net moment of 0 μB in r²SCAN, 2 μB in HSE06 and 2 μB in DD-RSH-CAM.", "formation_energy_from_the_elements_in_mid_gap": {"about": "The guest comes from its element at 0 K, and any atom that it replaces returns to its own, so no compound limits their chemical potentials. The Fermi level is in the middle of HSE06's gap, and each method has its own lowest charge there. The elements have r²SCAN's structures and magnetic orders in each method, but for weak moments and moves worth under 0.05 eV, and any change that r²SCAN found in a larger supercell is added in each. Unless it's noted otherwise, the r²SCAN and rev-vdW-DF2 values are VASP's, shifted by our DFT code's difference from it on single points in r²SCAN. The HSE06 value comes from the same code and supercells as its levels, with no dispersion forces. The rev-vdW-DF2 value comes from single points in VASP on r²SCAN's structures and spins, at each charge within 0.5 eV of the lowest in r²SCAN. HSE06's and rev-vdW-DF2's formation energies haven't been checked against measurements. The charge in mid-gap is −1 in r²SCAN, −2 in HSE06, −1 in rev-vdW-DF2.", "r²SCAN": {"program": "VASP, shifted towards our DFT code", "charge": -1, "energy_eV": 1.2}, "HSE06": {"program": "our DFT code", "charge": -2, "energy_eV": 1.33, "by_charge_with_fermi_level_at_valence_band_top_eV": {"+2": 0.39, "+1": 0.53, "0": 1.76, "−2": 4.64}}, "rev-vdW-DF2": {"program": "VASP, shifted towards our DFT code", "charge": -1, "energy_eV": 0.88}, "agreement": {"on_the_sign": "they agree", "spread_eV": 0.45, "spread_as_percent_of_the_mean_size": 40}}, "explaining_quantities": {"about": "These are for the first supercell, and the charges that came out stable, except those whose energy is only an estimate. Each functional relaxes from the last one's structure, and stops once it's predicted to gain under 8 meV more (16 in r²SCAN, after its first step), so distances may be a few hundredths of an Å off its own minimum, or still the last one's. One k-point can split bonds that should be equal, by as much as 6% for a soft centre in a narrow gap, and so a splitting of that size doesn't show a real distortion. A guest's move off its site may be false too. Orbitals are Kohn–Sham ones at the supercell's one k-point, which misses the band edges, and count from that functional's own valence-band top with no correction for the cell's charge, so they aren't transition levels. The nearest atoms needn't all be bonded.", "host_band_edges_on_r²SCAN's_structure_with_the_mean_potentials_aligned": {"r²SCAN": {"valence_band_top_eV": 0.0, "conduction_band_bottom_eV": 2.01}, "HSE06": {"valence_band_top_eV": -0.96, "conduction_band_bottom_eV": 2.31}}, "host_static_permittivity_in_r²SCAN_principal_values": [10.9, 10.9, 10.9], "r²SCAN": {"moments_and_shares": "within VASP's atomic spheres", "nearest_atoms_of_the_replaced_atom_Å": {"O": [2.04, 2.04, 2.08, 2.08, 2.11, 2.11]}, "by_charge": {"+1": {"is_settled": false, "nearest_atoms_Å": {"O": [2.2, 2.2, 2.27, 2.27, 2.27, 2.27]}, "guest_off_its_site_Å": 0.3, "largest_move_of_a_host_atom_Å": 0.91, "the_cell's_moment_μB": 1, "moment_on_the_guest_μB": 0.0, "highest_filled_orbital": {"eV": -0.01, "percent_on_the_guest": 0}, "lowest_empty_orbital": {"eV": 0.11, "percent_on_the_guest": 0}}, "-1": {"nearest_atoms_Å": {"O": [2.25, 2.25, 2.28, 2.28, 2.32, 2.32]}, "guest_off_its_site_Å": 0.05, "largest_move_of_a_host_atom_Å": 0.26, "the_cell's_moment_μB": 1, "moment_on_the_guest_μB": -0.01, "highest_filled_orbital": {"eV": 0.29, "percent_on_the_guest": 0}, "lowest_empty_orbital": {"eV": 0.35, "percent_on_the_guest": 0}}, "-2": {"nearest_atoms_Å": {"O": [2.23, 2.23, 2.29, 2.29, 2.34, 2.34]}, "guest_off_its_site_Å": 0.08, "largest_move_of_a_host_atom_Å": 0.26, "the_cell's_moment_μB": 0, "highest_filled_orbital": {"eV": 0.47, "percent_on_the_guest": 0}, "lowest_empty_orbital": {"eV": 2.89, "percent_on_the_guest": 0}}}}, "HSE06": {"moments_and_shares": "Hirshfeld's and Voronoi's, in our DFT code", "nearest_atoms_of_the_replaced_atom_Å": {"O": [2.03, 2.03, 2.07, 2.07, 2.1, 2.1]}, "by_charge": {"+2": {"nearest_atoms_Å": {"O": [2.14, 2.14, 2.22, 2.22, 2.45, 2.45]}, "guest_off_its_site_Å": 0.3, "largest_move_of_a_host_atom_Å": 1.16, "the_cell's_moment_μB": 2, "moment_on_the_guest_μB": 0.02, "highest_filled_orbital": {"eV": 0.0, "percent_on_the_guest": 0}, "lowest_empty_orbital": {"eV": 1.41, "percent_on_the_guest": 2}}, "+1": {"nearest_atoms_Å": {"O": [2.17, 2.17, 2.24, 2.24, 2.28, 2.28]}, "guest_off_its_site_Å": 0.28, "largest_move_of_a_host_atom_Å": 1.0, "the_cell's_moment_μB": 1, "moment_on_the_guest_μB": 0.01, "highest_filled_orbital": {"eV": 0.01, "percent_on_the_guest": 0}, "lowest_empty_orbital": {"eV": 2.39, "percent_on_the_guest": 0}}, "0": {"nearest_atoms_Å": {"O": [2.19, 2.19, 2.22, 2.22, 2.25, 2.25]}, "guest_off_its_site_Å": 0.26, "largest_move_of_a_host_atom_Å": 0.88, "the_cell's_moment_μB": 0, "highest_filled_orbital": {"eV": 0.3, "percent_on_the_guest": 0}, "lowest_empty_orbital": {"eV": 4.07, "percent_on_the_guest": 0}}, "-2": {"nearest_atoms_Å": {"O": [2.21, 2.21, 2.26, 2.26, 2.32, 2.32]}, "guest_off_its_site_Å": 0.08, "largest_move_of_a_host_atom_Å": 0.24, "the_cell's_moment_μB": 0, "highest_filled_orbital": {"eV": 0.5, "percent_on_the_guest": 0}, "lowest_empty_orbital": {"eV": 4.18, "percent_on_the_guest": 0}}}}, "DD-RSH-CAM": {"moments_and_shares": "Hirshfeld's and Voronoi's, in our DFT code", "nearest_atoms_of_the_replaced_atom_Å": {"O": [2.01, 2.02, 2.06, 2.06, 2.09, 2.09]}, "by_charge": {"+2": {"nearest_atoms_Å": {"O": [2.13, 2.13, 2.21, 2.21, 2.48, 2.49]}, "guest_off_its_site_Å": 0.34, "largest_move_of_a_host_atom_Å": 1.18, "the_cell's_moment_μB": 2, "moment_on_the_guest_μB": 0.02, "highest_filled_orbital": {"eV": 0.01, "percent_on_the_guest": 0}, "lowest_empty_orbital": {"eV": 3.59, "percent_on_the_guest": 3}}, "+1": {"nearest_atoms_Å": {"O": [2.17, 2.17, 2.24, 2.24, 2.28, 2.28]}, "guest_off_its_site_Å": 0.26, "largest_move_of_a_host_atom_Å": 1.02, "the_cell's_moment_μB": 1, "moment_on_the_guest_μB": 0.0, "highest_filled_orbital": {"eV": 0.02, "percent_on_the_guest": 0}, "lowest_empty_orbital": {"eV": 4.57, "percent_on_the_guest": 1}}, "0": {"nearest_atoms_Å": {"O": [2.19, 2.2, 2.21, 2.21, 2.25, 2.25]}, "guest_off_its_site_Å": 0.23, "largest_move_of_a_host_atom_Å": 0.9, "the_cell's_moment_μB": 0, "highest_filled_orbital": {"eV": 0.41, "percent_on_the_guest": 0}, "lowest_empty_orbital": {"eV": 5.56, "percent_on_the_guest": 0}}, "-1": {"nearest_atoms_Å": {"O": [2.19, 2.24, 2.25, 2.26, 2.3, 2.37]}, "guest_off_its_site_Å": 0.05, "largest_move_of_a_host_atom_Å": 0.34, "the_cell's_moment_μB": 1, "moment_on_the_guest_μB": 0.03, "highest_filled_orbital": {"eV": 0.44, "percent_on_the_guest": 0}, "lowest_empty_orbital": {"eV": 4.26, "percent_on_the_guest": 4}}, "-2": {"nearest_atoms_Å": {"O": [2.21, 2.21, 2.26, 2.26, 2.32, 2.32]}, "guest_off_its_site_Å": 0.07, "largest_move_of_a_host_atom_Å": 0.25, "the_cell's_moment_μB": 0, "highest_filled_orbital": {"eV": 0.56, "percent_on_the_guest": 0}, "lowest_empty_orbital": {"eV": 5.68, "percent_on_the_guest": 0}}}}}, "structure": {"host": {"relaxed_in": "r²SCAN", "relaxed_by": "our DFT code", "cell": {"a": 6.133, "c": 8.615}, "sites": [["Zn", "4a", 0, 0.225, 0], ["Zn", "4c", 0.2538, 0.2538, 0.375], ["Sn", "4b", 0.5, 0.2339, 0], ["O", "8d", 0.0103, 0.2554, 0.7561], ["O", "8d", 0.2574, 0.4776, 0.9901]], "starting_structure": "a calculated one from the Alexandria database"}, "defect_in_r²SCAN": {"supercell_vectors_Å": [[6.133, 6.133, -8.615], [6.133, -6.133, -8.615], [-6.133, 6.133, -8.615]], "the_16_nearest_atoms_from_the_guest_by_charge_Å": {"+1, not settled": [["O", 1.74, 1.33, 0.17], ["O", -1.74, 1.33, -0.17], ["O", -0.72, -2.15, -0.02], ["O", 0.73, -2.15, 0.03], ["O", 0.23, -0.16, 2.26], ["O", -0.23, -0.16, -2.26], ["Sn", -1.66, 1.35, -2.22], ["Sn", 1.66, 1.35, 2.22], ["Zn", -3.15, -0.12, -0.08], ["Zn", 3.15, -0.12, 0.08], ["Zn", 1.54, -1.69, 2.23], ["Zn", -1.54, -1.69, -2.23], ["Zn", 1.54, 2.85, -1.08], ["Zn", -1.54, 2.85, 1.08], ["Zn", 1.48, -0.19, -3.25], ["Zn", -1.47, -0.19, 3.26]], "-1": [["O", 1.71, -1.46, 0.13], ["O", -1.71, -1.46, -0.13], ["O", 0.23, 0.18, 2.26], ["O", -0.24, 0.18, -2.26], ["O", 1.66, 1.62, 0.11], ["O", -1.67, 1.61, -0.12], ["Zn", 3.03, 0.02, 0.0], ["Zn", -3.04, 0.02, -0.01], ["Zn", 1.67, -1.35, 2.16], ["Zn", -1.68, -1.35, -2.16], ["Sn", 1.63, 1.68, 2.15], ["Sn", -1.65, 1.68, -2.16], ["Zn", 1.54, -2.95, -1.06], ["Zn", -1.55, -2.96, 1.06], ["Zn", -1.47, 0.19, 3.23], ["Zn", 1.46, 0.19, -3.24]], "-2": [["O", 1.69, -1.45, 0.12], ["O", -1.69, -1.45, -0.12], ["O", 0.22, 0.21, 2.27], ["O", -0.22, 0.21, -2.27], ["O", -1.66, 1.64, -0.11], ["O", 1.66, 1.64, 0.11], ["Zn", -3.01, 0.02, 0.0], ["Zn", 3.01, 0.02, 0.0], ["Zn", 1.67, -1.34, 2.13], ["Zn", -1.67, -1.33, -2.14], ["Sn", 1.63, 1.69, 2.14], ["Sn", -1.63, 1.69, -2.14], ["Zn", -1.54, -2.93, 1.06], ["Zn", 1.54, -2.93, -1.06], ["Zn", -1.46, 0.21, 3.23], ["Zn", 1.46, 0.21, -3.23]]}}}, "notes": {"on all the methods": ["Charges from +2 to −2 were calculated, in a supercell of 112 atoms whose images lie 12.2 Å apart. There, at one mean-value k-point, away from Γ, VASP relaxed 69 defect structures with PBEsol, and then, with r²SCAN, the best at each charge that the defect held. A relaxation stops, often at its first step in the second functional, once it is predicted to gain under 4 meV more in the first or 8 meV in the second (16 after its first step), and that gain is counted. One that runs out of steps may have up to 50 meV left. The size correction (after Kumagai and Oba) uses a static permittivity of 10.9. Of the structures in PBEsol, 32 began from random distortions, at charges of +1, 0, −1 and −2. Where PBEsol left other forms near the best there, the lowest few were relaxed in r²SCAN too. That stage found no clearly lower state that is counted.", "Only the nearest neighbours are listed, so longer bonds may be left out.", "Every value leaves out spin–orbit coupling, which in r²SCAN hardly changes the host's gap.", "The host was relaxed with its symmetry kept. On a coarser k-mesh that both codes took, VASP's gap with the supercell's PAW files differs from our DFT code's in HSE06 by −0.052 eV (−1.6%), and in DD-RSH-CAM by −0.070 eV (−1.5%). The conduction-band bottom is set by our DFT code's gap, so depths below it from VASP's cells would change by as much against VASP's own.", "DD-RSH-CAM's share of exact exchange comes from the electronic permittivity in r²SCAN, and wasn't made self-consistent. Fitted to the screening in the random-phase approximation on r²SCAN's bands, its inverse range is 1.46 Å⁻¹.", "The search can still miss a lower structure. In 91 settled defects of a random sample, twelve further random starting structures at each charge that they held lowered the least energy at some Fermi level by over 0.1 eV in 11, in r²SCAN's first supercell. The median of those falls was 0.4 eV (17% of the gap), and the largest 1.9 eV. Counting unstable charges too, 27 of 424 states fell by over 0.1 eV. This record's values include no such further random structures.", "To scale any error here, 0.1 eV is 3.1% of this crystal's gap in HSE06. The tests and other runs of ours that the methods' notes cite mostly used earlier builds of the programs."], "on r²SCAN": ["At a charge of +2, HSE06's search found another spin lower, by up to 0.96 eV. That may not have been run or counted in r²SCAN, so its energy there may be too high, and a level wrong or missing.", "Aligned by the mean electrostatic potential, HSE06's valence-band top lies 0.96 eV below r²SCAN's, and its conduction-band bottom 0.30 eV above r²SCAN's, whose gap is 2.01 eV with the supercell's settings. Unless it is said below, a deep level stays put while those edges move, so its depth changes by that edge's shift.", "With r²SCAN, VASP also relaxed the states that are stable or nearly so in a larger supercell, of 280 atoms whose images lie 16.2 Å apart, and corrected them likewise. That changed their energies by −0.11 eV at +1, −0.04 eV at 0, +0.02 eV at −1, +0.04 eV at −1 with the hole trapped and −0.06 eV at −2. The results include those changes, while the structures and the relaxation that follows a capture are the first cell's. Any other charge takes the change of the nearest one that was repeated without a trapped carrier. Counting from the valence-band top, the first cell alone gave (+1/−1) at 0.94 eV; (−1/−2) at 1.75 eV. Not all of that is settled.", "It isn't clear whether one of its orbitals shifts with a band edge from r²SCAN to HSE06, which leaves its donor level (between 2.27 and 3.27 eV below the conduction-band bottom) and its acceptor level unsettled.", "At a charge of −2, it has 6 O at 2.23 to 2.34 Å, where Sn had 6 O at 2.03 to 2.11 Å. At a charge of −1, with one unpaired electron and 32% of the atoms' spin on two O, it has 6 O at 2.25 to 2.32 Å, where Sn had 6 O at 2.03 to 2.11 Å. At a charge of +1, with one unpaired electron and 43% of the atoms' spin on two O, it has 6 O at 2.20 to 2.27 Å, where Sn had 6 O at 2.03 to 2.11 Å, and lies 0.3 Å off the site, and 2 O atoms have moved 0.9 Å off their sites, and two O have formed a bond of 1.45 Å.", "These energies put the crystal 7 meV per atom above its competing phases of other formulas, which is within the functional's error, so it is taken as level with them, which narrows the chemical potentials' range or fixes them.", "At a charge of −2 the defect can capture a hole from the valence-band top, which frees 1.67 eV. The atoms then move, by 0.8 amu^½ Å in mass-weighted distance. Any error in HSE06's gap passes into these energies. With the atoms held, the captured hole's level lies near its band as the supercell's own run has that, which needn't be at the edge from which these energies count. So it may be mixed with that band's states, which would weaken the forces, and the relaxation energy, the phonons' energy, the Huang–Rhys factor, the barrier and any emission aren't settled. The hole is taken from its band's edge, though by this method it first traps itself in this crystal, by 0.42 eV, which would lower the zero-phonon line by as much. In our tests of an earlier version of this method in GaN, emission peaks were 0.15 to 0.9 eV too low, or 4 to 26% of its gap.", "The energy at a charge of +1 turns on whether one of its orbitals shifts with a band edge from r²SCAN to HSE06, so neither that nor its levels are settled. Whether a charge more positive than −1 is stable isn't known, since that turns on an energy that this method can't give.", "These numbers aren't settled, and are only for information. With the Fermi level at the valence-band top, the formation energy came out at 4.55 eV at a charge of +2, 3.19 eV at +1 and 4.26 eV at 0. Counted from the valence-band top, the runs put the level (+1/−1) at 1.00 eV.", "O₂ is taken as no richer than at 1000 K and 1 bar, and all else is at 0 K.", "HSE06 often makes so wide a gap too narrow, by a few tenths of an eV or, in the widest, by over 2 eV, so levels may lie further from one edge or both than is given, and one just inside the true gap may be missed. The edges' error also passes into the formation energies of charged states, and of those with a shallow or localised carrier.", "The chemical potentials rest on energies at 0 K in r²SCAN, by our DFT code, of the elements, the host and any competing phases, each relaxed within its symmetry and searched for lower magnetic states in small cells. Those phases were picked from lists of known and predicted crystals by earlier calculations and learned potentials' estimates, so one may have been missed. Unmeasured cells that seem to be only the host with a little of the guest weren't counted.", "Between the charges +1 and −1 this Ca's Bader charge changes by only 0.01 e, so the carriers that make that difference probably lie mostly on the host's atoms.", "Between the charges −1 and −2 this Ca's Bader charge changes by only 0.01 e, so the carriers that make that difference probably lie mostly on the host's atoms."], "on HSE06": ["Our DFT code then relaxed the perfect cell and six of the defect's structures in HSE06, on the same lattice. The perfect cell's atoms moved by up to 0.02 Å, which gained 0.13 eV, and the defect's structures were given the same moves beforehand. The valence-band top and the gap of 3.31 eV are HSE06's by our DFT code for the crystal's own cell, whose atoms were relaxed likewise, but on a k-mesh and with its symmetry kept. That widened the gap by 0.04 eV.", "At each structure's end our DFT code searched for a lower electronic state, with the net spin free. The atoms were held in that search, so it can miss a state that is lower only once they have moved. At a charge of +2 the state that counts is that search's, with two unpaired electrons, and lies 0.96 eV below the state with no net spin from which the search began, which is part of its gain on relaxing.", "With r²SCAN, VASP also relaxed the states that are stable or nearly so in a larger supercell, of 280 atoms whose images lie 16.2 Å apart, and corrected them likewise. That changed their energies by −0.11 eV at +1, −0.04 eV at 0, +0.02 eV at −1 and −0.06 eV at −2. HSE06 wasn't run in that cell, and its energies at those charges are given the same changes. Any other charge takes the change of the nearest one that was repeated without a trapped carrier. Where its own hole is spread and not trapped, that state takes the change of the one without it.", "As the Fermi level rises through the gap, the defect's charge goes from +2 to +1, then 0, then −2. (+2/+1) lies 0.14 eV above the valence-band top and 3.17 eV below the conduction-band bottom. (+1/0) lies 1.23 eV above the valence-band top and 2.08 eV below the conduction-band bottom. (0/−2) lies 1.44 eV above the valence-band top and 1.87 eV below the conduction-band bottom. It takes more than one electron at once (negative U), and there the charge −1 lies 0.18 eV higher.", "Counting from the valence-band top, the study from r²SCAN's energies, in HSE06's gap of 3.27 eV on r²SCAN's structure, has (+1/−1) at 1.00 eV; (−1/−2) at 1.67 eV. Not all of that study's levels are settled.", "At a charge of −2, it has 6 O at 2.21 to 2.32 Å, where Sn had 6 O at 2.02 to 2.10 Å. At a charge of 0, it has 6 O at 2.19 to 2.25 Å, where Sn had 6 O at 2.02 to 2.10 Å, and lies 0.3 Å off the site, and 2 O atoms have moved 0.9 Å off their sites, and two O have formed a bond of 1.49 Å. At a charge of +1, with one unpaired electron and 89% of the atoms' spin on two O, it has 6 O at 2.17 to 2.28 Å, where Sn had 6 O at 2.02 to 2.10 Å, and lies 0.3 Å off the site, and 2 O atoms have moved 1.0 Å off their sites, and two O have formed a bond of 1.31 Å. At a charge of +2, with two unpaired electrons and 89% of the atoms' spin on two O, it has 6 O at 2.14 to 2.45 Å, where Sn had 6 O at 2.02 to 2.10 Å, and lies 0.3 Å off the site, and 2 O atoms have moved 1.1 to 1.2 Å off their sites, and two O have formed a bond of 1.20 Å.", "The defect's own relaxation in HSE06 gained 1.48 eV at +2, 0.60 eV at +1, 0.04 eV at 0, 0.14 eV at −1 and 0.02 eV at −2.", "The following capture's numbers are only for information, and aren't settled, since one of its two states isn't counted as stable. At a charge of 0 the defect can capture an electron from the conduction-band bottom, which frees 1.69 eV. Its luminescence isn't settled, since with the atoms held the charge of −1 didn't stay on the defect, so these numbers are only for information. The atoms then move, by 7.8 amu^½ Å in mass-weighted distance, and give 2.69 eV to phonons, which is more than that, so it gives off no light. Of that relaxation, 0.13 eV is the correction for the cell's size, mostly for the ions' polarisation beyond it. The motion and its forces are only those within the cell. By the forces that set off that motion, the phonons' mean energy is 4 meV, and so the Huang–Rhys factor is 767. The two states' parabolas cross 0.09 eV up, which is the classical barrier to capture without light. Any error in HSE06's gap passes into these energies. This capture is at the level (0/−1), 1.62 eV above the valence-band top and 1.69 eV below the conduction-band bottom. That isn't among the levels above, since the state at a charge of −1 misses being stable by 0.18 eV where it comes nearest. In that state, with one unpaired electron and 74% of the atoms' spin on one O, it has 6 O at 2.19 to 2.34 Å, where Sn had 6 O at 2.02 to 2.10 Å.", "That near the valence-band top, and at so high a charge, (+2/+1) may not lie in the gap at all, given the error of the correction for the cell's size.", "In the study in r²SCAN, the last hole at a charge of +2 is bound hardly more deeply, if at all, than one that traps itself in the perfect crystal, which gains 0.42 eV with its self-interaction avoided. So it may belong or pass to the host, and that charge may not be stable. HSE06 often makes so wide a gap too narrow, by a few tenths of an eV or, in the widest, by over 2 eV, so levels may lie further from one edge or both than is given, and one just inside the true gap may be missed.", "The search didn't go past a charge of +2, at which two O are bonded to each other. Such a state can often take a further hole, so a higher charge may be stable.", "The search can miss holes that are trapped on separate anions, and the hybrid was given a further start for them only where its notes say so, on one choice of atoms. So a state with several holes may lie lower than any here, by some tenths of an eV or more, which would move or add levels on the valence band's side.", "This Ca has no valence electron left to give once the defect's charge is −2, so at 0 the further holes are on the host's atoms."], "on DD-RSH-CAM": ["Our DFT code then relaxed the perfect cell and six of the defect's structures in DD-RSH-CAM, on the same lattice. The perfect cell's atoms moved by up to 0.04 Å, which gained 0.55 eV, and the defect's structures were given the same moves beforehand. The valence-band top and the gap of 4.78 eV are DD-RSH-CAM's by our DFT code for the crystal's own cell, whose atoms were relaxed likewise, but on a k-mesh and with its symmetry kept. That widened the gap by 0.08 eV. DD-RSH-CAM's share of exact exchange falls from 100% at short range to 24% at long range, which is the inverse of the crystal's electronic permittivity, and is half way between at 0.3 Å.", "At each structure's end our DFT code searched for a lower electronic state, with the net spin free. The atoms were held in that search, so it can miss a state that is lower only once they have moved. At a charge of +2 the state that counts is that search's, with two unpaired electrons, and lies 1.26 eV below the state with no net spin from which the search began, which is part of its gain on relaxing.", "With r²SCAN, VASP also relaxed the states that are stable or nearly so in a larger supercell, of 280 atoms whose images lie 16.2 Å apart, and corrected them likewise. That changed their energies by −0.11 eV at +1, −0.04 eV at 0, +0.02 eV at −1 and −0.06 eV at −2. DD-RSH-CAM wasn't run in that cell, and its energies at those charges are given the same changes. Any other charge takes the change of the nearest one that was repeated without a trapped carrier. Where its own hole is spread and not trapped, that state takes the change of the one without it.", "As the Fermi level rises through the gap, the defect's charge goes from +2 to +1, then 0, then −1, then −2. (+2/+1) lies 1.28 eV above the valence-band top and 3.50 eV below the conduction-band bottom. (+1/0) lies 2.41 eV above the valence-band top and 2.37 eV below the conduction-band bottom. (0/−1) lies 2.53 eV above the valence-band top and 2.25 eV below the conduction-band bottom. (−1/−2) lies 2.59 eV above the valence-band top and 2.19 eV below the conduction-band bottom.", "Counting from the valence-band top, the study from r²SCAN's energies, in HSE06's gap of 3.3 eV, has (+1/−1) at 1.00 eV; (−1/−2) at 1.67 eV. That puts (+1/−1) 2.27 eV and (−1/−2) 1.60 eV below HSE06's conduction-band bottom. Not all of that study's levels are settled.", "At a charge of −2, it has 6 O at 2.21 to 2.32 Å, where Sn had 6 O at 2.01 to 2.09 Å. At a charge of −1, with one unpaired electron and 88% of the atoms' spin on one O, it has 6 O at 2.19 to 2.37 Å, where Sn had 6 O at 2.01 to 2.09 Å. At a charge of 0, it has 6 O at 2.19 to 2.25 Å, where Sn had 6 O at 2.01 to 2.09 Å, and 2 O atoms have moved 0.9 Å off their sites, and two O have formed a bond of 1.46 Å. At a charge of +1, with one unpaired electron and 93% of the atoms' spin on two O, it has 6 O at 2.17 to 2.28 Å, where Sn had 6 O at 2.01 to 2.09 Å, and lies 0.3 Å off the site, and 2 O atoms have moved 1.0 Å off their sites, and two O have formed a bond of 1.29 Å. At a charge of +2, with two unpaired electrons and 94% of the atoms' spin on two O, it has 6 O at 2.13 to 2.49 Å, where Sn had 6 O at 2.01 to 2.09 Å, and lies 0.3 Å off the site, and 2 O atoms have moved 1.1 to 1.2 Å off their sites, and two O have formed a bond of 1.17 Å.", "The defect's own relaxation in DD-RSH-CAM gained 3.07 eV at +2, 0.87 eV at +1, 0.07 eV at 0, 0.51 eV at −1 and 0.02 eV at −2.", "At a charge of 0 the defect can capture a hole from the valence-band top, which frees 2.41 eV. The atoms then move, by 4.3 amu^½ Å in mass-weighted distance, and give 1.76 eV to phonons, so the emission peaks at 0.65 eV. Of that relaxation, 0.29 eV is the correction for the cell's size, mostly for the ions' polarisation beyond it. The motion and its forces are only those within the cell. By the forces that set off that motion, the phonons' mean energy is 71 meV, and so the Huang–Rhys factor is 25. That makes the band 0.83 eV wide at half its height in the cold, and 0.89 eV at 300 K. The two states' parabolas cross 0.06 eV up, which is the classical barrier to capture without light. Any error in DD-RSH-CAM's gap passes into these energies. Stiff modes rule the phonons' mean energy, so the Huang–Rhys factor is a lower bound. By these energies so much of what the capture frees goes to phonons that it would hardly give light, so its peak and width are only for information. This hybrid's light, as it's calculated here, wasn't checked against measurement.", "The charges 0 and −1 are stable by 0.06 eV at most, which is within this method's error, so they may not all be stable. In the study in r²SCAN, the last hole at a charge of +2 is bound hardly more deeply, if at all, than one that traps itself in the perfect crystal, which gains 0.42 eV with its self-interaction avoided. So it may belong or pass to the host, and that charge may not be stable. In our tests on oxides of Zn, Cd or main-group metals, DD-RSH-CAM's gap was usually wider than the measured one, in nine of them by 0.7 eV on average. So this gap may be too wide, and levels may lie nearer one edge or both than is given.", "The search didn't go past a charge of +2, at which two O are bonded to each other. Such a state can often take a further hole, so a higher charge may be stable.", "The search can miss holes that are trapped on separate anions, and the hybrid was given a further start for them only where its notes say so, on one choice of atoms. So a state with several holes may lie lower than any here, by some tenths of an eV or more, which would move or add levels on the valence band's side.", "This Ca has no valence electron left to give once the defect's charge is −2, so at 0 the further holes are on the host's atoms."]}, "run_times": ["HSE06 single point, with a search for lower states, in our DFT code (112 atoms): 18 s on one H100.", "HSE06 relaxation, with a search for lower states, in our DFT code (112 atoms): 21 s on one H200.", "HSE06 band edges of the host in our DFT code (28 atoms): 30 s on 16 vCPUs (AMD EPYC).", "HSE06 relaxation of the host's own cell in our DFT code (28 atoms): 87 s on 8 vCPUs (AMD EPYC).", "HSE06 band edges of the host in our DFT code (28 atoms): 61 s on 8 vCPUs (AMD EPYC).", "HSE06 relaxation, with a search for lower states, in our DFT code, 6 runs (112 atoms): 503 to 6,743 s each on 16 vCPUs (AMD EPYC, Intel Xeon).", "DD-RSH-CAM single point, with a search for lower states, in our DFT code, 2 runs (112 atoms): 419 to 1,224 s each on 16 vCPUs (AMD EPYC).", "DD-RSH-CAM relaxation, with a search for lower states, in our DFT code, 7 runs (112 atoms): 544 to 6,192 s each on 16 vCPUs (AMD EPYC, Intel Xeon).", "DD-RSH-CAM band edges of the host in our DFT code (28 atoms): 41 s on 16 vCPUs (AMD EPYC).", "DD-RSH-CAM relaxation of the host's own cell in our DFT code (28 atoms): 169 s on 8 vCPUs (Intel Xeon).", "DD-RSH-CAM band edges of the host in our DFT code (28 atoms): 123 s on 8 vCPUs (AMD EPYC).", "HSE06 single point, with a search for lower states, in our DFT code (112 atoms): 1,684 s on 16 vCPUs (Intel Xeon).", "HSE06 single point of a reference in our DFT code, 2 runs (1 to 2 atoms): 13 to 22 s each on 8 vCPUs (AMD EPYC).", "r²SCAN single point, with a search for lower states, in our DFT code, 4 runs (112 atoms): 45 to 474 s each on 16 vCPUs (AMD EPYC, Intel Xeon).", "r²SCAN single point of a reference in our DFT code, 2 runs (1 to 2 atoms): 3 s each on 8 vCPUs (AMD EPYC)."]}